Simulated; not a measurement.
{"formula": "TlV2(P2O7)2", "space_group": "P-1", "property": "refractive index and optical absorption", "method": {"name": "r²SCAN+U by independent particles, moved to HSE06's gap, without excitons, local fields, phonons or spin–orbit coupling", "program": "dft", "known_error": "We have no test on magnets, and in our tests on 54 other crystals with direct gaps over 1.2 eV, it missed the refractive index measured below the gap by 3% on average."}, "notes": ["HSE06 can hold up moments and open a false gap in a compound that is really a metal, as many with one d electron or a mixed valence are.", "The onsets share the error of HSE06's gap. In our tests on seven magnetic oxides of Ti or V, HSE06's gap was 0.9 to 2.2 eV wider than the measured one.", "Coordinates of k are in the reciprocal axes of the conventional cell.", "The remaining notes are on the crystal's structure and ground state.", "In our tests on oxides, the gap in r²SCAN with a U missed measured ones by 0.5 eV on average, and was about as often too wide as too narrow.", "r²SCAN+U can choose the wrong magnetic order, or give one to a crystal that really has none."], "caution": "Some of these results are doubtful; see the notes after them.", "structure": {"cell": {"a": 4.803, "b": 7.239, "c": 7.904, "alpha": 91.15, "beta": 92.35, "gamma": 104.89}, "sites": [["Tl", "1a", 0, 0, 0], ["V", "1b", 0, 0, 0.5], ["V", "1e", 0.5, 0.5, 0], ["P", "2i", -0.0183, 0.3853, 0.2489], ["P", "2i", 0.384, 0.7588, 0.3064], ["O", "2i", 0.087, 0.7971, 0.6589], ["O", "2i", 0.1493, 0.3674, 0.0887], ["O", "2i", 0.1979, 0.8992, 0.3148], ["O", "2i", 0.1919, 0.5528, 0.3618], ["O", "2i", 0.2873, 0.5509, 0.8029], ["O", "2i", 0.3572, 0.1929, 0.5726], ["O", "2i", 0.458, 0.7318, 0.1205]], "relaxed_in": "r²SCAN+U (U = 1 eV on V)", "starting_structure": "a guess, made by putting other elements into another crystal's structure, and relaxing or resizing it with learned potentials"}, "values": {"refractive_index_at_long_wavelengths": 1.91, "electronic_permittivity": 3.64, "refractive_index_at_589_nm": 1.66, "refractive_index_at_589_nm_by_polarisation": {"at 37° from c": 1.56, "at 11° from a": 1.69, "at 38° from b": 1.84}, "birefringence_at_long_wavelengths": 0.077, "birefringence_at_589_nm": 0.282, "abbe_number": null, "onset_of_direct_absorption_at_1_per_μm_eV": 1.75, "onset_above_band_gap_eV": 0.15, "onset_of_direct_absorption_at_10_per_μm_eV": 1.92, "direct_absorption_at_589_nm_per_μm": 6.3, "efficiency_of_an_ideal_solar_cell_0.5_μm_thick_by_direct_absorption_percent": 21.7}, "ground_state": {"method": "r²SCAN+U", "program": "dft", "energy_above_hull_meV_per_atom": 0, "magnetic_order": "ferromagnetic"}, "notes_on_the_results": {"notes": ["Every transition is moved up by 1.22 eV, which makes the least direct gap 1.61 eV, as in HSE06. That is also its band gap, to within 0.02 eV.", "The transition across r²SCAN+U's least direct gap, at the zone-boundary point k = (0, 0.5, 0), is forbidden or nearly so: its Kane energy 2|p|²/m is under 0.01 eV. No transition at that point up to 3.0 eV higher has a mean Kane energy of 1 eV.", "The polarisations' onsets lie close together: their spread, from where one reaches 1 per μm to where all do, is 0.07 eV.", "Up to 9 eV, the mean ε₂, smoothed by 0.1 eV, has 5 peaks, of which the lowest in energy and the most prominent are 1.5 at 2.0 eV, 1.4 at 4.1 eV, 1.8 at 5.1 eV and 3.0 at 8.5 eV.", "Light of 589 nm lies above the direct gap, so the index there is the real part of a complex one, which we haven't tested and which can change fast with the wavelength. The mean index doesn't rise from 656 nm to 486, where it is 2.16 and 1.96, so it has no Abbe number.", "Sunlight (AM1.5G) offers 25.3 mA/cm² above the band gap of 1.60 eV, of which a film 500 nm thick on a mirror, with no reflection at its front, absorbs 18.1. With only the radiative loss of a perfect absorber with that gap, a film's efficiency would be 21.7%. That is as uncertain as the absorption near the edge.", "The shift exceeds the gap that it corrects, so the strength of the absorption near the edge is uncertain. Where that absorption is strong, the index is uncertain too, even at long wavelengths. In a magnet one shift for all transitions is crude, and those within an ion's own shell, which colour many such crystals, are missing. If p, d or f levels of Tl form a band edge, spin–orbit coupling mixes them, which can brighten a weak or forbidden transition, though not one that parity forbids."]}, "run_times": {"this_property": ["HSE06 single point with band energies (21 atoms, 32 k-points, bands at 6 k-points, spin-polarised): 2.6 min on 16 vCPUs (Intel Xeon).", "r²SCAN+U single point with independent-particle optics (21 atoms, 176 k-points, 143 bands, k·p interpolation between the k-points, spin-polarised): 2.0 min on 16 vCPUs (Intel Xeon).", "r²SCAN+U single point with independent-particle optics (21 atoms, 176 k-points, 1 k-point for the optics, 35 empty bands, spin-polarised): 2.4 min on 16 vCPUs (Intel Xeon).", "Together these used 1.8 vCPU-hours."]}}